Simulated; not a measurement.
{"material": "amorphous Ti₅₇Nb₄₃ oxide", "family": "optical oxide films and glasses", "design": {"base": "Ti", "second": "Nb", "second_percent": 43, "third": null, "third_percent": 0, "fourth": null, "fourth_percent": 0}, "nominal_atomic_percent": {"Nb": 13.37, "O": 68.9, "Ti": 17.73}, "method": "One cell of this glass, which learned potentials quenched from the melt and DFT then relaxed. One cell's values scatter about the glass's. Springs kept the hot anions from pairing. So fast a quench leaves more disorder than a real glass has, and the composition may really crystallise or unmix. VASP then calculated the cells in r²SCAN+rVV10 at one k-point, without spin. A cell counts as relaxed if no force is over 0.15 eV/Å. A learned potential proposes how the ions follow a strain or a field, and directions in which it slides are pinned. That can leave one cell's modulus a fifth too high. The moduli are Voigt's averages, an upper bound. Neighbours are counted within 1.32 times the cation's usual distance to its three nearest anions, and their means are over the cations. The mean bond length averages each kind of bond's median. The formation energy is from the elements' crystals and molecules, whose runs had their own cutoff and k-meshes, with no correction. The electrons' responses are plain r²SCAN's. The spectrum is of independent electrons on a finer mesh, with the empty bands raised by HSE06's shift. Tauc's line is fitted where α is 30,000 to 200,000 per cm, and no gap is given where it ends well below the cells' lowest transitions. The index is at 633 nm, from ε∞ in a finite field, with that spectrum's dispersion.", "check_against_measurements": {"summary": "Against measurements on dense films and bulk glasses of oxides and oxynitrides, this method's mean error, and its root-mean-square error in a change, were: density 1% low and 5% (45 cases); Young's modulus 18% low and 21% (29 cases); index 1% high and 3% (34 cases); dielectric constant κ 3% low and 37% (76 cases); Tauc gap 13% low and 23% (31 cases, and 1 with no value). Over amorphous materials of all sorts, they were 1% high and 2% for 50 bond lengths, and 1% high and 13% for 53 coordination numbers. No formation energy or thermal conductivity was compared.", "properties": {"density": {"bar": "met", "least_change_taken_as_resolved": "12%"}, "Young's modulus": {"bar": "missed, with an error in a change of 21% (23% among films), against a bar of 11% and 64% for predicting no change", "least_change_taken_as_resolved": "26%"}, "refractive index": {"bar": "missed, with an error in a change of 4.1% among films, against a bar of 3.5% and 19% for predicting no change", "least_change_taken_as_resolved": "7%"}, "dielectric constant κ": {"bar": "missed, with an error in a change of 37% (45% among films), against a bar of 15% and 90% for predicting no change", "least_change_taken_as_resolved": "57%"}, "Tauc gap": {"bar": "missed, with an error in a change of 23%, against a bar of 9% and 39% for predicting no change", "least_change_taken_as_resolved": "26%"}, "mean bond length": {"bar": "missed, with an error in a change of 2.7% among films, against a bar of 2% and 22% for predicting no change", "least_change_taken_as_resolved": "4%"}, "mean coordination number": {"bar": "missed, with an error in a change of 13% (15% among films), against a bar of 10% and 69% for predicting no change", "least_change_taken_as_resolved": "17%"}}}, "atoms_in_the_cell": {"Nb": 14, "O": 71, "Ti": 18}, "density_g_per_cm3": 4.434, "youngs_modulus_gpa": 103.467, "mean_coordination": 5.781, "mean_bond_length_angstrom": 1.948, "formation_energy_ev_per_atom": -3.086, "static_dielectric_constant": 32.705, "refractive_index": 2.402, "tauc_gap_ev": 3.992, "bulk_modulus_gpa": 96.394, "shear_modulus_gpa": 39.159, "electronic_dielectric_constant": 5.427, "hse06_gap_between_levels_at_gamma_ev": 3.996, "failures": [], "structure_from_the_learned_potential": {"cubic_cell_side_angstrom": 10.752, "positions_angstrom": {"Nb": [[10.571, 3.19, 9.615], [6.323, 5.651, 2.015], [6.669, 9.463, 8.739], [4.286, 6.685, 7.68], [3.364, 4.297, 2.817], [5.614, 0.27, 1.31], [0.528, 3.481, 4.541], [5.886, 2.459, 4.331], [10.411, 8.549, 0.722], [9.298, 7.032, 9.012], [10.245, 9.938, 7.686], [1.956, 7.096, 2.57], [2.427, 9.125, 5.583], [2.872, 1.649, 0.31]], "O": [[0.286, 5.183, 5.756], [1.773, 0.486, 1.441], [4.254, 8.829, 4.694], [6.245, 6.794, 3.729], [5.936, 7.523, 8.263], [8.937, 7.961, 7.267], [2.706, 5.542, 7.577], [4.918, 4.338, 1.604], [3.53, 8.375, 7.24], [3.284, 7.079, 9.719], [6.632, 4.29, 3.643], [5.731, 9.487, 2.332], [9.742, 0.164, 3.32], [0.49, 0.61, 7.944], [7.644, 8.065, 9.831], [0.159, 6.496, 2.385], [1.109, 2.249, 10.541], [6.76, 4.817, 0.167], [5.731, 7.031, 0.913], [1.489, 7.928, 0.68], [1.89, 7.701, 4.412], [1.652, 4.744, 3.578], [1.292, 3.146, 8.057], [7.737, 1.765, 7.079], [2.945, 0.056, 6.786], [9.672, 7.713, 4.611], [5.724, 1.11, 5.616], [9.801, 6.764, 0.097], [7.752, 1.731, 4.218], [2.448, 5.538, 1.218], [0.431, 2.017, 3.27], [2.842, 2.784, 1.883], [5.442, 0.401, 8.319], [10.687, 6.441, 7.795], [1.731, 2.619, 5.596], [8.258, 5.521, 5.893], [4.05, 2.618, 7.129], [4.938, 1.99, 0.308], [9.15, 1.976, 9.636], [5.52, 1.488, 2.79], [9.658, 2.917, 5.449], [9.274, 10.519, 6.159], [3.371, 8.392, 2.012], [3.027, 1.197, 9.088], [6.508, 3.667, 6.046], [3.381, 3.671, 10.168], [0.421, 9.059, 2.604], [9.849, 4.115, 0.305], [9.682, 3.94, 7.949], [10.066, 10.431, 0.433], [0.829, 8.943, 6.627], [3.909, 10.603, 0.715], [2.322, 9.583, 9.584], [0.971, 5.045, 9.556], [9.646, 3.881, 3.023], [8.8, 8.547, 1.833], [8.153, 5.902, 2.023], [4.807, 9.199, 9.616], [6.797, 9.623, 6.894], [7.599, 9.683, 4.252], [8.268, 1.567, 1.482], [3.779, 6.278, 3.198], [4.99, 5.414, 9.197], [10.375, 8.723, 9.394], [6.221, 3.006, 8.941], [8.444, 10.343, 8.834], [1.973, 10.49, 4.374], [4.212, 3.452, 4.265], [5.114, 6.024, 6.145], [6.847, 10.628, 10.665], [7.937, 5.755, 8.885]], "Ti": [[0.917, 0.142, 2.94], [6.566, 5.41, 5.161], [2.447, 1.88, 7.277], [2.633, 5.363, 10.163], [7.548, 0.051, 5.652], [6.499, 6.435, 9.843], [5.311, 3.696, 10.334], [5.796, 2.024, 7.494], [8.469, 3.385, 6.688], [3.267, 8.637, 10.745], [3.627, 10.26, 8.471], [9.173, 9.103, 3.48], [8.64, 0.574, 10.595], [9.12, 1.955, 3.009], [4.849, 8.093, 3.245], [9.706, 6.725, 6.057], [9.766, 5.219, 1.746], [1.008, 4.919, 7.498]]}}, "structure_relaxed_by_dft": {"cubic_cell_side_angstrom": 10.73, "positions_angstrom": {"Nb": [[10.467, 3.258, 9.6], [6.17, 5.673, 1.975], [6.69, 9.364, 8.811], [4.278, 6.568, 7.719], [3.419, 4.246, 2.812], [5.538, 0.317, 1.242], [0.505, 3.597, 4.456], [5.831, 2.423, 4.325], [10.384, 8.53, 0.795], [9.798, 6.796, 8.962], [10.234, 9.895, 7.655], [1.93, 7.011, 2.629], [2.505, 9.093, 5.616], [2.758, 1.625, 0.329]], "O": [[0.109, 5.204, 5.52], [1.654, 0.462, 1.407], [4.32, 8.823, 4.724], [6.304, 6.855, 3.758], [5.987, 7.53, 8.262], [9.052, 7.825, 7.39], [2.699, 5.481, 7.526], [4.868, 4.271, 1.49], [3.56, 8.36, 7.305], [3.337, 6.914, 9.756], [6.387, 4.321, 3.632], [5.71, 9.507, 2.265], [9.747, 0.218, 3.331], [0.496, 0.63, 7.881], [7.58, 8.098, 9.971], [0.105, 6.512, 2.475], [1.008, 2.396, 10.643], [6.741, 4.842, 0.163], [5.619, 7.054, 0.911], [1.49, 7.837, 0.72], [1.98, 7.617, 4.446], [1.743, 4.844, 3.585], [1.382, 3.196, 8.318], [7.73, 1.705, 7.004], [2.919, 0.056, 6.806], [9.603, 7.789, 4.626], [5.702, 1.059, 5.609], [9.756, 6.76, 0.209], [7.671, 1.828, 4.063], [2.326, 5.468, 1.257], [0.585, 2.001, 3.413], [2.787, 2.782, 1.856], [5.381, 0.329, 8.289], [0.232, 6.456, 7.432], [1.573, 3.063, 5.92], [8.181, 5.489, 5.862], [3.999, 2.55, 7.197], [4.787, 1.99, 0.219], [9.122, 1.981, 9.484], [5.475, 1.506, 2.715], [9.564, 2.884, 5.296], [9.282, 10.42, 6.125], [3.354, 8.321, 2.079], [2.892, 1.128, 9.124], [6.471, 3.61, 6.011], [3.344, 3.873, 10.058], [0.426, 9.042, 2.633], [9.659, 4.154, 0.276], [9.788, 3.932, 7.76], [10.05, 10.36, 0.353], [0.887, 8.96, 6.615], [3.808, 10.567, 0.759], [2.344, 9.438, 9.606], [0.638, 5.29, 9.429], [9.754, 3.881, 2.949], [8.76, 8.575, 1.873], [8.045, 5.863, 2.115], [4.814, 9.141, 9.696], [6.845, 9.527, 6.909], [7.516, 9.749, 4.227], [8.396, 1.619, 1.417], [3.991, 6.161, 3.104], [5.217, 5.356, 8.982], [10.485, 8.558, 9.378], [6.238, 2.919, 8.943], [8.501, 10.265, 8.809], [2.06, 10.436, 4.366], [4.061, 3.264, 4.274], [5.055, 6.026, 6.117], [6.844, 10.691, 10.602], [8.193, 5.789, 8.907]], "Ti": [[0.942, 0.131, 2.998], [6.497, 5.452, 5.12], [2.358, 1.858, 7.385], [2.385, 5.399, 10.185], [7.485, 0.002, 5.747], [6.7, 6.447, 9.747], [5.267, 3.764, 10.241], [5.746, 1.98, 7.492], [8.435, 3.34, 6.58], [3.316, 8.555, 0.073], [3.619, 10.148, 8.466], [9.091, 9.165, 3.52], [8.646, 0.599, 10.519], [9.133, 1.993, 3.0], [4.917, 8.122, 3.248], [9.636, 6.702, 5.991], [9.658, 5.313, 1.701], [1.023, 4.72, 7.237]]}}, "run_times": ["melt and quench on the learned potential PET-MAD-S 1.6 (with VASP's single points, to correct its pressure), 6 runs (96 to 103 atoms): 5,205 to 5,904 s each on 4 vCPUs (AMD EPYC).", "r²SCAN+rVV10 relaxation in VASP, 6 runs (96 to 103 atoms): 437 to 1,441 s each on 16 vCPUs (AMD EPYC, Intel Xeon).", "r²SCAN response to a field in VASP, 4 runs (96 to 103 atoms): 1,576 to 2,802 s each on 16 vCPUs (AMD EPYC, Intel Xeon).", "r²SCAN+rVV10 force constants in VASP, 4 runs (96 to 103 atoms): 619 to 1,651 s each on 16 vCPUs (AMD EPYC, Intel Xeon).", "r²SCAN+rVV10 elastic constants in VASP, 5 runs (103 atoms): 1,748 to 3,367 s each on 16 vCPUs (AMD EPYC).", "HSE06 levels in VASP, 4 runs (96 to 103 atoms): 172 to 397 s each on 16 vCPUs (AMD EPYC, Intel Xeon).", "r²SCAN optical spectrum in VASP, 4 runs (96 to 103 atoms): 699 to 1,243 s each on 16 vCPUs (AMD EPYC, Intel Xeon).", "r²SCAN+rVV10 elastic constants in VASP, with no result: 960 s on 16 vCPUs (AMD EPYC)."]}